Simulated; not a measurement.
{"series": "Er on Ta's site in different crystals", "what_changes": "the host, in order of its band gap", "about": "These values are gathered from the members' own records, and the series may have further members that aren't given here. A pair of members is compared in the methods that have both. The methods disagree on it if two put it in opposite orders, each by more than any stated margin, and it's otherwise too close to tell if one is within that margin. Signs are counted likewise. A percentage is null where the mean size is within the margin. Agreement between methods doesn't show that they're right.", "quantities": [{"quantity": "the donor level, at which it stops being positive, in eV below the conduction-band bottom", "methods_and_checks": ["Each member is one guest atom in a supercell at one k-point, corrected for the cell's size, and usually by a larger cell in r²SCAN, which in narrow gaps has four. With VASP its structures were searched for in PBEsol and relaxed in r²SCAN, with rVV10 where that is named. The hybrids HSE06 and DD-RSH-CAM, in our DFT code, start mainly from those and from each other's, and r²SCAN's levels are set against HSE06's band edges, so the three aren't independent. Spin–orbit coupling is left out. Where an element has several sites, members may be on different ones. A value that isn't settled is left out, and the members' own records have further doubts. On 104 measured levels r²SCAN was 14% of the gap off on average, which passed our mark. It missed on 3d metals on a site and in Ge. On 105 measured levels HSE06 was 13% of the gap off on average, which passed our mark. It missed on 3d metals on a site, on interstitials and in Ge. On 98 measured levels DD-RSH-CAM was 16% of the gap off on average, which passed our mark. It missed on 3d metals on a site, on interstitials, in Ge, on single acceptors, on interstitial hydrogen and on 3d metals. The tests of the method as it's run here weren't blind: the calculation, and our rules for which values count, were refined after results on those cases had been seen, though nothing was fitted to them. In earlier blind tests against measurement, all three passed our mark on hydrogen and missed it on single donors, and r²SCAN passed it on 3d metals and missed it on single acceptors. A level in the gap is never negative, so the tally of signs says nothing here."], "members": [{"member": "Ta3N5 (Cmcm)", "note": "It is (+2/−2) in r²SCAN. It isn't settled in HSE06 and DD-RSH-CAM. Its 4f electrons are held in the core.", "r²SCAN": 1.44}, {"member": "SrBi2Ta2O9 (Cmc2_1)", "note": "None is counted, though there may be one, in each method. Its 4f electrons are held in the core."}, {"member": "Ta2O5 (C2/c)", "note": "None is counted, though there may be one, in each method. Its 4f electrons are held in the core."}, {"member": "LiTaO3 (R3c)", "note": "It is (+2/−1) in r²SCAN and DD-RSH-CAM. It is (+2/−2) in HSE06. It rests on a trapped carrier's orbital in r²SCAN. Its 4f electrons are held in the core.", "r²SCAN": 4.3, "HSE06": 4.1, "DD-RSH-CAM": 4.41}]}, {"quantity": "the acceptor level, at which it turns negative, in eV above the valence-band top", "methods_and_checks": ["Each member is one guest atom in a supercell at one k-point, corrected for the cell's size, and usually by a larger cell in r²SCAN, which in narrow gaps has four. With VASP its structures were searched for in PBEsol and relaxed in r²SCAN, with rVV10 where that is named. The hybrids HSE06 and DD-RSH-CAM, in our DFT code, start mainly from those and from each other's, and r²SCAN's levels are set against HSE06's band edges, so the three aren't independent. Spin–orbit coupling is left out. Where an element has several sites, members may be on different ones. A value that isn't settled is left out, and the members' own records have further doubts. On 104 measured levels r²SCAN was 14% of the gap off on average, which passed our mark. It missed on 3d metals on a site and in Ge. On 105 measured levels HSE06 was 13% of the gap off on average, which passed our mark. It missed on 3d metals on a site, on interstitials and in Ge. On 98 measured levels DD-RSH-CAM was 16% of the gap off on average, which passed our mark. It missed on 3d metals on a site, on interstitials, in Ge, on single acceptors, on interstitial hydrogen and on 3d metals. The tests of the method as it's run here weren't blind: the calculation, and our rules for which values count, were refined after results on those cases had been seen, though nothing was fitted to them. In earlier blind tests against measurement, all three passed our mark on hydrogen and missed it on single donors, and r²SCAN passed it on 3d metals and missed it on single acceptors. A level in the gap is never negative, so the tally of signs says nothing here."], "members": [{"member": "Ta3N5 (Cmcm)", "note": "It is (+2/−2) in r²SCAN. It isn't settled in HSE06 and DD-RSH-CAM. Its 4f electrons are held in the core.", "r²SCAN": 0.83}, {"member": "SrBi2Ta2O9 (Cmc2_1)", "note": "It is (0/−2) in each method. Its 4f electrons are held in the core.", "r²SCAN": 1.04, "HSE06": 1.14, "DD-RSH-CAM": 1.6}, {"member": "Ta2O5 (C2/c)", "note": "It is (0/−2) in HSE06. It isn't settled in r²SCAN. Its 4f electrons are held in the core.", "HSE06": 1.15, "DD-RSH-CAM": 1.59}, {"member": "LiTaO3 (R3c)", "note": "It is (+2/−1) in r²SCAN and DD-RSH-CAM. It is (+2/−2) in HSE06. It rests on a trapped carrier's orbital in r²SCAN. Its 4f electrons are held in the core.", "r²SCAN": 1.14, "HSE06": 1.32, "DD-RSH-CAM": 2.13}], "agreement": {"margin": 0.05, "all methods": {"on_each_member's_sign": {"agree": 3, "disagree": 0}, "on_each_pair's_order": {"agree": 2, "disagree": 0, "too_close_to_tell": 1}}, "HSE06 against r²SCAN": {"on_each_member's_sign": {"agree": 2, "disagree": 0}, "on_each_pair's_order": {"agree": 1, "disagree": 0}, "mean_difference": 0.14, "mean_absolute_difference_as_percent_of_the_mean_size": 12.8, "mean_absolute_difference_in_changes_between_members_as_percent_of_their_mean_size": 80.0}, "DD-RSH-CAM against r²SCAN": {"on_each_member's_sign": {"agree": 2, "disagree": 0}, "on_each_pair's_order": {"agree": 1, "disagree": 0}, "mean_difference": 0.775, "mean_absolute_difference_as_percent_of_the_mean_size": 71.1, "mean_absolute_difference_in_changes_between_members_as_percent_of_their_mean_size": 430.0}}}, {"quantity": "formation energy from the elements at 0 K, with the Fermi level in mid-gap, in eV", "methods_and_checks": ["The guest comes from its element at 0 K, and any atom that it replaces returns to its own, so no compound limits their chemical potentials. The Fermi level is in the middle of HSE06's gap, and each method has its own lowest charge there. The elements have r²SCAN's structures and magnetic orders in each method, but for weak moments and moves worth under 0.05 eV, and any change that r²SCAN found in a larger supercell is added in each. Unless it's noted otherwise, the r²SCAN and rev-vdW-DF2 values are VASP's, shifted by our DFT code's difference from it on single points in r²SCAN. The HSE06 value comes from the same code and supercells as its levels, with no dispersion forces. The rev-vdW-DF2 value comes from single points in VASP on r²SCAN's structures and spins, at each charge within 0.5 eV of the lowest in r²SCAN. HSE06's and rev-vdW-DF2's formation energies haven't been checked against measurements."], "members": [{"member": "Ta3N5 (Cmcm)", "note": "The shift of VASP's values is 0.33 eV upwards. The 4f electrons of Er are held in the core, in the metal too, which may move all these values alike by some tenths of an eV. Its 4f electrons are held in the core.", "r²SCAN": 1.03, "rev-vdW-DF2": 0.88}, {"member": "SrBi2Ta2O9 (Cmc2_1)", "note": "HSE06's value rests on elemental Ta, and a hybrid is poorly suited to a metal with partly filled d bands. The shift of VASP's values is 0.48 eV upwards. The 4f electrons of Er are held in the core, in the metal too, which may move all these values alike by some tenths of an eV. Its 4f electrons are held in the core.", "r²SCAN": 2.05, "HSE06": 2.1, "rev-vdW-DF2": 2.0}, {"member": "Ta2O5 (C2/c)", "note": "HSE06's value rests on elemental Ta, and a hybrid is poorly suited to a metal with partly filled d bands. The shift of VASP's values is 0.46 eV upwards. The 4f electrons of Er are held in the core, in the metal too, which may move all these values alike by some tenths of an eV. Its 4f electrons are held in the core.", "r²SCAN": 1.27, "HSE06": 1.38, "rev-vdW-DF2": 1.24}, {"member": "LiTaO3 (R3c)", "note": "HSE06's value rests on elemental Ta, and a hybrid is poorly suited to a metal with partly filled d bands. The shift of VASP's values is 0.47 eV upwards. The 4f electrons of Er are held in the core, in the metal too, which may move all these values alike by some tenths of an eV. Its 4f electrons are held in the core.", "r²SCAN": 1.62, "HSE06": 1.78, "rev-vdW-DF2": 1.61}], "agreement": {"margin": 0.1, "all methods": {"on_each_member's_sign": {"agree": 4, "disagree": 0}, "on_each_pair's_order": {"agree": 6, "disagree": 0}}, "rev-vdW-DF2 against r²SCAN": {"on_each_member's_sign": {"agree": 4, "disagree": 0}, "on_each_pair's_order": {"agree": 6, "disagree": 0}, "mean_difference": -0.06, "mean_absolute_difference_as_percent_of_the_mean_size": 4.0, "mean_absolute_difference_in_changes_between_members_as_percent_of_their_mean_size": 12.9}, "HSE06 against r²SCAN": {"on_each_member's_sign": {"agree": 3, "disagree": 0}, "on_each_pair's_order": {"agree": 3, "disagree": 0}, "mean_difference": 0.107, "mean_absolute_difference_as_percent_of_the_mean_size": 6.5, "mean_absolute_difference_in_changes_between_members_as_percent_of_their_mean_size": 14.1}}}]}